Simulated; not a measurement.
{"formula": "MgAg", "space_group": "Pm-3m", "property": "the elastic constants, and the bulk, shear and Young's moduli, in a hybrid", "method": {"name": "small strains in a hybrid, starting from the crystal as relaxed in r²SCANh", "program": "dft", "run_in": "r²SCANh", "as_run": ["The DFT code strained the relaxed crystal in r²SCANh. Its stresses are corrected for a coarse k-mesh by runs of r²SCAN. r²SCAN has next to no gap there, so that correction is rough. With unscreened exchange a metal's shear constants may be further off."], "in_general": "The crystal is strained slightly along each independent direction, in the hybrid that relaxed it and its own magnetic order. Each cell's atoms are relaxed on a coarse k-mesh, and r²SCAN's change of stress on a fine one corrects for that, except in a magnetic or correlated insulator, or where a strain nearly closes r²SCAN's gap. The moduli are Hill's means at 0 K. The DFT code relaxes the crystal and each strained cell's atoms, and gives the stresses. Our own scripts combine them and fit the constants."}, "caution": "Some of these results are doubtful; see the notes after them.", "structure": {"cell": {"a": 3.304}, "sites": [["Mg", "1a", 0, 0, 0], ["Ag", "1b", 0.5, 0.5, 0.5]], "relaxed_in": "r²SCANh", "starting_structure": "a measured one from the Crystallography Open Database"}, "values": {"bulk_modulus_in_GPa": 70, "shear_modulus_in_GPa": 29, "Young's_modulus_in_GPa": 77}, "notes_on_the_results": {"notes": ["The DFT code strained the relaxed crystal in r²SCANh. Its stresses are corrected for a coarse k-mesh by runs of r²SCAN. r²SCAN has next to no gap there, so that correction is rough. With unscreened exchange a metal's shear constants may be further off.", "Elastic constants in GPa (atoms relaxed under strains of about 2%): C₁₁ = 85.6, C₁₂ = 62.7, C₄₄ = 53.2.", "A polycrystal, by Hill's mean: bulk modulus 70.3 GPa, shear modulus 29.1 GPa, Young's modulus 76.6 GPa, Poisson's ratio 0.32. The crystal is so anisotropic that the mean is only a rough guide, since Reuss's and Voigt's bounds put the shear modulus between 21.6 and 36.5 GPa.", "With 2,048 k-points on the coarse mesh in place of 1,372, the bulk and shear moduli are 70.4 and 34.7 GPa, and single strains' stiffnesses move by up to 40%.", "Held at the hybrid's lattice and not its own, and with its atoms relaxed, r²SCAN gives a bulk modulus of 70.8 GPa and a shear modulus of 32.2 GPa."], "on_the_method": {"caveats": ["With 2,048 k-points on the coarse mesh in place of 1,372, the bulk and shear moduli are 70.4 and 34.7 GPa, and single strains' stiffnesses move by up to 40%."]}}, "run_times": {"this_calculation": ["r²SCAN relaxation in a fixed cell for the elastic constants (2 atoms, 25×25×25 k-mesh, 1 step): 9 s on 4 vCPUs (AMD EPYC).", "r²SCAN relaxation in a fixed cell for the elastic constants (2 atoms, 25×25×25 k-mesh, 1 step): 9 s on one H100 GPU.", "r²SCAN relaxation in a fixed cell for the elastic constants (2 atoms, 25×25×25 k-mesh, 1 step): 9 s on 16 vCPUs (AMD EPYC).", "r²SCANh relaxation in a fixed cell for the elastic constants, 2 runs (2 atoms, 1,372 k-points, 1 step): 51 to 64 s each on 16 vCPUs (AMD EPYC).", "r²SCAN single point for the elastic constants, 6 runs (2 atoms): from 2 s (1,372 k-points) to 17 s (25×25×25 k-mesh) on 4 vCPUs (AMD EPYC), summing to 47 s.", "r²SCANh single point for the elastic constants, 2 runs (2 atoms, 2,048 k-points): 38 to 46 s each on 16 vCPUs (AMD EPYC).", "Together these used 59 vCPU-minutes and 9 s of an H100."]}}